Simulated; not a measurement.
{"formula": "CeIrI", "space_group": "P-3m1", "property": "Bader charges", "method": {"name": "r²SCAN+rVV10, with Bader's analysis of the density", "program": "our DFT code", "known_error": "In our tests on over 100 crystals, our DFT code's and VASP's mean charges of an element differed by 0.01 e in the median, and by about 0.3 e at most, in perchlorates, where our DFT code's match a calculation with all the electrons."}, "notes": ["A Bader charge is not an oxidation state: in a salt it's usually smaller, and in an alloy it also counts how the atoms share the space.", "Our own script averages the atoms' charges, and gives any maximum of the density on a bond between two like atoms of a non-metal or metalloid to those atoms.", "Electrons between the atoms, as in an electride, count as an atom's unless the density has a maximum there.", "The values leave out spin–orbit coupling.", "The remaining notes are on the crystal's structure and ground state.", "r²SCAN leaves the 4f electron of trivalent Ce at the Fermi level, which can make an insulator a metal. A partly filled 4f shell has several states in r²SCAN, and a calculation can end in one that is up to 0.1 eV per atom above the lowest.", "Without a U, r²SCAN+rVV10 can turn an insulating oxide or halide with moments into a metal.", "r²SCAN+rVV10 can give a metal moments that are too large, or that the real one lacks, and can choose the wrong order."], "caution": "The crystal's structure or ground state is in some doubt; see the notes after the results.", "structure": {"cell": {"a": 4.338, "c": 11.415}, "sites": [["Ce", "2c", 0, 0, 0.1644], ["Ir", "2d", "1/3", "2/3", 0.0036], ["I", "2d", "1/3", "2/3", 0.6479]], "relaxed_in": "r²SCAN+rVV10", "starting_structure": "a calculated one, made by putting other elements into a structure from the Materials Project or the Crystallography Open Database and relaxing it with the learned potential PET-OMat"}, "values": {"mean_charges_e": {"Ce": 1.67, "Ir": -1.01, "I": -0.66}, "mean_basin_volumes_Å3": {"Ce": 21.2, "Ir": 23.6, "I": 48.0}}, "ground_state": {"method": "r²SCAN+rVV10", "program": "our DFT code", "energy_above_hull_meV_per_atom": 18, "magnetic_order": "antiferromagnetic", "kind_of_order_is_decided_in_this_method": false}, "notes_on_the_results": {"notes": ["The remaining notes are on the crystal's structure and ground state.", "The magnetic order is undecided, since the states that were compared may fill their orbitals differently.", "Spin–orbit coupling takes the ground state's density of states at the Fermi level from 0.38 to 0.59 per eV per atom. So large a change may come from a sharp peak, and is then unreliable."]}, "run_times": {"this_property": ["Our DFT code, r²SCAN+rVV10 single point with Bader charges (12 atoms, 288 k-points, spin-polarised): 49 s on 16 vCPUs (AMD EPYC)."]}}